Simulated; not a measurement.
{"material": "amorphous Zn₅₈Sn₂₅In₁₀Ge₇ oxide", "family": "amorphous oxide semiconductors", "design": {"base": "Zn", "second": "Sn", "second_percent": 25, "third": "Ge", "third_percent": 7, "fourth": "In", "fourth_percent": 10}, "nominal_atomic_percent": {"Ge": 2.95, "In": 4.22, "O": 57.81, "Sn": 10.55, "Zn": 24.47}, "method": "The learned potential PET-MAD-S 1.6 cooled 6 melts of about 99 atoms (starting temperature 2900 to 3900 K) at 64 to 85 K/ps, with its pressure corrected to DFT's, to 45% of their starting temperature, and then to 300 K in a few ps. r²SCAN+rVV10 then relaxed each glass's atoms and volume at 0 K. Springs kept the hot anions from pairing. So fast a quench leaves more disorder than a real glass has, and the composition may really crystallise or unmix. VASP then calculated the cells in r²SCAN+rVV10 at one k-point, without spin. A cell counts as relaxed if no force is over 0.15 eV/Å. A learned potential proposes how the ions follow a strain or a field, and directions in which it slides are pinned. That can leave one cell's modulus a fifth too high. The moduli are Voigt's averages, an upper bound. Neighbours are counted within 1.32 times the cation's usual distance to its three nearest anions, and their means are over the cations. The mean bond length averages each kind of bond's median. The formation energy is from the elements' crystals and molecules, whose runs had their own cutoff and k-meshes, with no correction. The electrons' responses are plain r²SCAN's. ε∞ is from our DFT code, by perturbation theory on a 3×3×3 mesh, with the cells as VASP had relaxed them. The ions' part of κ is VASP's, with Born charges from a finite field at one k-point. The spectrum is VASP's, of independent electrons on a 3×3×3 mesh, with the empty bands raised by HSE06's shift. Tauc's line is fitted where α is 30,000 to 200,000 per cm, and no gap is given where it ends well below the cells' lowest transitions. The index is at 633 nm, from our DFT code's ε∞, with that spectrum's dispersion.", "check_against_measurements": {"summary": "Against measurements on dense films and bulk glasses of oxides and oxynitrides, this method's mean error, and its root-mean-square error in a change, were: density 1% low and 5% (45 cases); Young's modulus 18% low and 21% (29 cases); index 1% high and 3% (34 cases); dielectric constant κ 3% low and 37% (76 cases); Tauc gap 13% low and 23% (31 cases, and 1 with no value). Over amorphous materials of all sorts, they were 1% high and 2% for 50 bond lengths, and 1% high and 13% for 53 coordination numbers. No formation energy or thermal conductivity was compared. Those cases had ε∞ from VASP's finite field at one k-point, so the index and κ with our DFT code's ε∞ haven't been compared with measurements.", "properties": {"density": {"bar": "met", "least_change_taken_as_resolved": "12%"}, "Young's modulus": {"bar": "missed, with an error in a change of 21% (23% among films), against a bar of 11% and 64% for predicting no change", "least_change_taken_as_resolved": "26%"}, "refractive index": {"bar": "missed, with an error in a change of 4.1% among films, against a bar of 3.5% and 19% for predicting no change", "least_change_taken_as_resolved": "7%"}, "dielectric constant κ": {"bar": "missed, with an error in a change of 37% (45% among films), against a bar of 15% and 90% for predicting no change", "least_change_taken_as_resolved": "57%"}, "mean bond length": {"bar": "missed, with an error in a change of 2.7% among films, against a bar of 2% and 22% for predicting no change", "least_change_taken_as_resolved": "4%"}, "mean coordination number": {"bar": "missed, with an error in a change of 13% (15% among films), against a bar of 10% and 69% for predicting no change", "least_change_taken_as_resolved": "17%"}}}, "density_g_per_cm3": {"mean": 6.111, "standard_error": 0.034, "cells": 6}, "youngs_modulus_gpa": {"mean": 109.885, "standard_error": 3.311, "cells": 6}, "refractive_index": {"mean": 2.124, "standard_error": 0.005, "cells": 4}, "static_dielectric_constant": {"mean": 14.775, "standard_error": 0.744, "cells": 4}, "mean_coordination": {"mean": 4.936, "standard_error": 0.034, "cells": 6}, "mean_bond_length_angstrom": {"mean": 2.026, "standard_error": 0.004, "cells": 6}, "formation_energy_ev_per_atom": {"mean": -1.674, "standard_error": 0.006, "cells": 6}, "reuss_lower_bound_on_youngs_modulus_gpa": 103.276, "neighbours": {"Ge": {"O": {"number": 4.389, "median_distance_angstrom": 1.781}}, "In": {"O": {"number": 6.0, "median_distance_angstrom": 2.157}}, "O": {"Ge": {"number": 0.23, "median_distance_angstrom": 1.781}, "In": {"number": 0.42, "median_distance_angstrom": 2.157}, "Sn": {"number": 1.061, "median_distance_angstrom": 2.07}, "Zn": {"number": 1.886, "median_distance_angstrom": 2.002}}, "Sn": {"O": {"number": 5.778, "median_distance_angstrom": 2.07}}, "Zn": {"O": {"number": 4.462, "median_distance_angstrom": 2.002}}}, "notes_on_the_results": {"remarks": ["HSE06's highest filled and lowest empty levels at Γ, which may be a defect's, lie 2.43, 2.45, 2.22, 2.17 eV apart in the cells. It puts the six levels on each side of the gap 1.22 eV further apart, on average, than r²SCAN does.", "No Tauc gap is given, since the fitted line ends below the cells' lowest transitions.", "The cells' own indices are 2.131, 2.113, 2.132, 2.119, and those cells' mean density is 6.102 g/cm³."]}, "run_times": ["r²SCAN response to a field in our DFT code, 4 runs (97 to 102 atoms): 29 to 36 s each on one H100."]}